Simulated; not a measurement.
{"formula": "Ba4Tb2Cd3S10", "space_group": "Cmc2_1", "property": "band gap under pressure", "method": {"name": "r²SCAN+rVV10, from cells of slightly less and more volume with the shape and atoms relaxed, at 0 K", "program": "our DFT code", "known_error": "In our tests of r²SCAN on nine mostly stiff crystals without moments, the gap's dE/d ln V was on average 1.0 eV from the measured one and its dE/dP 7 meV per GPa, though a soft crystal's error per GPa can be many times that; none of those tests used our PAW files with 4f in the core."}, "notes": ["With 4f held in the core, the band edges are those of the other electrons, and the real crystal may have a 4f level between them.", "The remaining notes are on the crystal's structure and ground state.", "Tb is calculated as trivalent, with its 4f electrons held in the core, so their moment and levels are left out. Its PAW file is pslibrary's, regenerated with an added f projector that was set by agreement with VASP.", "The gap in r²SCAN+rVV10 is usually too narrow, but the 4f levels that are left out, above all Pr's and Tb's, can really lie inside a wide gap, and make the real one narrower still."], "values": {"gap_slope_with_pressure_meV_per_GPa": -69.1, "gap_slope_with_log_volume_eV": 3.59, "least_direct_gap_slope_with_log_volume_eV": 2.25, "hydrostatic_bulk_modulus_GPa": 52.0}, "structure": {"cell": {"a": 4.154, "b": 17.915, "c": 26.622}, "sites": [["Ba", "4a", 0, 0.0754, 0], ["Ba", "4a", 0, 0.0969, 0.1824], ["Ba", "4a", 0, 0.3371, 0.9542], ["Ba", "4a", 0, 0.3401, 0.2349], ["Tb", "4a", 0, 0.0041, 0.3434], ["Tb", "4a", 0, 0.42, 0.0975], ["Cd", "4a", 0, 0.2814, 0.575], ["Cd", "4a", 0, 0.3372, 0.8053], ["Cd", "4a", 0, 0.3437, 0.3876], ["S", "4a", 0, 0.0758, 0.6651], ["S", "4a", 0, 0.0915, 0.5279], ["S", "4a", 0, 0.1514, 0.8332], ["S", "4a", 0, 0.1571, 0.3619], ["S", "4a", 0, 0.2674, 0.1116], ["S", "4a", 0, 0.2865, 0.7209], ["S", "4a", 0, 0.2926, 0.4754], ["S", "4a", 0, 0.4268, 0.5905], ["S", "4a", 0, 0.4823, 0.7763], ["S", "4a", 0, 0.4892, 0.4143]], "relaxed_in": "r²SCAN+rVV10", "starting_structure": "a calculated one from the Materials Project"}, "ground_state": {"method": "r²SCAN+rVV10", "program": "our DFT code", "energy_above_hull_meV_per_atom": 8, "band_gap_eV": 2.13, "magnetic_order_without_4f_moments": "none"}, "notes_on_the_results": {"notes": ["With 2% less and more volume (steps of 0.02 in ln V), and the shape and atoms relaxed, the pressure changes by +1.09 and −0.99 GPa, which is a bulk modulus of 52.0 GPa. Each 1% of volume changes a by 0.23%, b by 0.43% and c by 0.34%.", "The r²SCAN+rVV10 gap changes by −74 meV when squeezed and by +70 meV when stretched, so dE/d ln V is 3.59 eV and dE/dP is −69.1 meV per GPa.", "The least direct gap changes by −47 meV when squeezed and by +43 meV when stretched, so its dE/d ln V is 2.25 eV and its dE/dP is −43.3 meV per GPa."]}, "run_times": {"this_property": ["Our DFT code, r²SCAN+rVV10 relaxation in a fixed cell, 8 runs (38 atoms, 48 k-points): from 55 s (3 steps) to 5.7 min (6 steps) on 16 vCPUs, summing to 17 min.", "Our DFT code, r²SCAN+rVV10 single point with band energies, 3 runs (38 atoms, 20 k-points, bands at 27 k-points): 41 to 54 s each on 16 vCPUs (Intel Xeon), summing to 2.4 min.", "Together these used 5.2 vCPU-hours."]}}